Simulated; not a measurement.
{"formula": "SrZnO2", "space_group": "Pnma", "property": "point defect", "of": {"defect": "Zn on Sr's site"}, "method": {"name": "r²SCAN supercell at one k-point, searched from several starting structures in PBEsol, corrected for its size, and set against HSE06's band edges", "program": "VASP 6.6.1, with our DFT code for the band edges and the permittivity, and pydefect 0.10.1 for the correction"}, "notes": ["Charges from +2 to −2 were calculated, in a supercell of 96 atoms whose images lie 11.6 Å apart. There, at one mean-value k-point, away from Γ, VASP relaxed 38 defect structures with PBEsol, and then, with r²SCAN, the best at each charge that the defect held. A relaxation stops, often at its first step in the second functional, once it is predicted to gain under 4 meV more in the first or 8 meV in the second, and that gain is counted. One that runs out of steps may have up to 50 meV left. The size correction (after Kumagai and Oba) uses a static permittivity of 12.0 to 15.2 by axis.", "An electron that might trap itself beside it wasn't sought. This Zn has no valence electron left to give once the defect's charge is 0, so at +2 the further holes are on the host's atoms. Only the nearest neighbours are listed, so longer bonds may be left out.", "The remaining notes are on the crystal's structure and ground state.", "The gap in r²SCAN is typically 20 to 30% too narrow, by our tests."], "caution": "Some of these results are doubtful; see the notes after them.", "values": {"stable_charges": null, "transition_levels": null, "formation_energy_with_fermi_level_at_valence_band_top_eV": null, "formation_energy_with_fermi_level_in_mid_gap_eV": null}, "structure": {"cell": {"a": 5.818, "b": 3.337, "c": 11.331}, "sites": [["Sr", "4c", 0.1924, 0.25, 0.131], ["Zn", "4c", 0.2934, 0.25, 0.8688], ["O", "4c", 0.0489, 0.25, 0.7418], ["O", "4c", 0.2619, 0.25, 0.4585]], "relaxed_in": "r²SCAN", "starting_structure": "a measured one from the Crystallography Open Database"}, "ground_state": {"method": "r²SCAN", "program": "our DFT code", "energy_above_hull_meV_per_atom": 0, "magnetic_order": "none"}, "notes_on_the_results": {"notes": ["The band edges are HSE06's, by our DFT code, 3.8 eV apart. Aligned by the mean electrostatic potential, HSE06's valence-band top lies 0.82 eV below r²SCAN's, and its conduction-band bottom 0.24 eV above r²SCAN's, whose gap is 2.78 eV with the supercell's settings. Unless it is said below, a deep level stays put while those edges move, so its depth changes by that edge's shift.", "The defect's levels aren't settled, since the search for a trapped hole found only one that has at most a quarter of its orbital on any one atom, and whose depth this method can't give. Such a carrier can still be a small polaron that one atom shares with its neighbours. By r²SCAN or r²SCAN+rVV10, with the self-interaction taken out, most that we examined had over two thirds of their orbital on seven atoms.", "What follows is what came out all the same, and none of it is settled. As the Fermi level rises through the gap, the defect's charge goes from +2 to 0, then −2. (+2/0) lies 0.28 eV above the valence-band top and 3.57 eV below the conduction-band bottom. It takes more than one electron at once, and there the charge +1 lies at most 0.28 eV higher (which is what a free hole adds to the charge of 0), so the size of any negative U isn't known. (0/−2) lies 3.68 eV above the valence-band top and 0.16 eV below the conduction-band bottom. It takes more than one electron at once, but there the charge −1 lies 0.03 eV higher, so near that a negative U isn't shown.", "At a charge of 0, it has 4 O at 2.08 to 2.12 Å, where Sr had 7 O at 2.57 to 2.70 Å and 1 Zn at 3.03 Å (of which 1 Zn is now 3.69 Å away and 3 O are now 3.33 to 3.45 Å away), and lies 0.8 Å off the site. At a charge of +2, it has 4 O at 2.00 to 2.08 Å, where Sr had 7 O at 2.57 to 2.70 Å and 1 Zn at 3.03 Å (of which 1 Zn is now 3.53 Å away and 3 O are now 2.90 to 3.08 Å away), and lies 0.8 Å off the site, and one O atom has moved 1.9 Å off its site, and two O have formed a bond of 1.54 Å. At a charge of −2, it has 7 O at 2.71 to 3.21 Å, 5 Zn at 2.81 to 3.22 Å and 2 Sr at 3.19 Å, where Sr had 7 O at 2.57 to 2.70 Å, 5 Zn at 3.03 to 3.28 Å and 2 Sr at 3.34 Å.", "Formation energy, not settled: 1.76 eV with the Fermi level in mid-gap (1.21 eV at the valence-band top and 1.43 eV at the conduction-band bottom), under the conditions of growth that favour the defect most, with chemical potentials, counted from the elements at 0 K, of 0.00 eV for Zn and −2.75 eV for Sr, in equilibrium with solid ZnO from the Materials Project. Under the conditions that favour it least, it costs 0.13 eV more.", "At a charge of −2 the defect can capture a hole from the valence-band top, which frees 3.65 eV. Its luminescence isn't settled, since its levels aren't, so these numbers are only for information. The atoms then move, by 5.0 amu^½ Å in mass-weighted distance, and give 1.23 eV to phonons, so the emission peaks at 2.43 eV. Of that relaxation, 0.30 eV is the correction for the cell's size, mostly for the ions' polarisation beyond it. The motion and its forces are only those within the cell. By the forces that set off that motion, the phonons' mean energy is 36 meV, and so the Huang–Rhys factor is 34. That makes the band 0.49 eV wide at half its height in the cold, and 0.64 eV at 300 K. The two states' parabolas cross 1.2 eV up, which is the classical barrier to capture without light. Any error in HSE06's gap passes into these energies. This capture is at the level (−1/−2), 3.65 eV above the valence-band top and 0.19 eV below the conduction-band bottom. That isn't among the levels above, since the state at a charge of −1 misses being stable by 0.03 eV where it comes nearest. In that state, with one unpaired electron and 44% of the atoms' spin on one Zn, it has 4 O at 2.09 to 2.81 Å and 1 Zn at 3.13 Å, where Sr had 7 O at 2.57 to 2.70 Å and 1 Zn at 3.03 Å (of which 3 O are now 2.97 to 3.64 Å away), and lies 0.6 Å off the site.", "That near the valence-band top, and at so high a charge, (+2/0) may not lie in the gap at all, given the error of the correction for the cell's size. That near the conduction-band bottom, and at so high a charge, (0/−2) may not lie in the gap at all, given the error of the correction for the cell's size. (+2/0) lies inside r²SCAN's own valence band, and is in the gap only if it really stays put while that edge moves to HSE06's.", "These further numbers aren't settled. At a charge of +1 the search for a trapped hole found one that is bound by 0.36 eV, but only 20% of it lies on its leading atom. The distortion that traps the hole costs 0.44 eV, so that its light would peak at 3.05 eV.", "The remaining notes are on the crystal's structure and ground state.", "Learned potentials relaxed some other structures of this formula and put them higher, and DFT didn't calculate them, so one may still be lower."], "on_the_method": {"known_error": "This sort of defect wasn't checked systematically, but donors' levels deeper than 0.1 eV were 0.4 eV from measured ones on average, and anion vacancies' 0.6 eV; formation energies were 0.5 eV off for Schottky and Frenkel pairs, nearly all in halides, and a like calculation of neutral oxygen vacancies was 0.8 eV off."}}, "run_times": {"this_property": ["Our DFT code, r²SCAN single point (16 atoms, 40 k-points): 11 s on 4 vCPUs (Intel Xeon 6975P-C).", "Our DFT code, HSE06 single point with band energies (16 atoms, 40 k-points, bands at 3 k-points): 47 s on 16 vCPUs (AMD EPYC 9R45).", "Our DFT code, r²SCAN single point with band energies (16 atoms, 135 k-points, bands at 4 k-points): 17 s on 4 vCPUs (Intel Xeon 6975P-C).", "Our DFT code, r²SCAN DFPT Γ-point phonons, permittivity and Born charges with their ground state (16 atoms, 64 k-points, further k-points of its own for the field's response): 5 s on one H100 GPU.", "pydefect, finite-size charge corrections, 44 runs: 2 to 4 s each on 4 vCPUs, summing to 96 s.", "Its runs, timed or not, include those on the perfect crystal, and any on an element, but not those behind its hull of competing phases."]}}